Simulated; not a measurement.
{"formula": "RbC8", "space_group": "Fddd", "property": "relaxed structure and ground state", "method": {"name": "BLYP", "program": "dft", "in_general": "The crystal is relaxed with density functional theory in a plane-wave PAW code, using BLYP, a GGA functional, with spin. DFT starts from a learned potential's guess (PET-MAD or PET-OMat) where that lies near the starting structure, and from the starting structure too where the guess goes far. A few collinear magnetic orders are tried wherever a moment survives, and the relaxation keeps the starting symmetry unless such an order lowers it. All this is at 0 K, for perfectly ordered crystals, without zero-point energy, spin–orbit coupling, a Hubbard U or long-range dispersion forces."}, "values": {"volume_Å3_per_atom": 14.34, "density_g_per_cm3": 2.34, "formation_energy_eV_per_atom": -0.021, "band_gap_eV": 0.0, "magnetic_order": "none"}, "structure": {"origin_choice": 2, "cell": {"a": 4.985, "b": 8.638, "c": 23.983}, "sites": [["Rb", "8a", 0.125, 0.125, 0.125], ["C", "32h", 0.125, 0.2916, 0], ["C", "32h", 0.125, 0.2915, 0.5007]], "relaxed_in": "BLYP", "starting_structure": "a calculated one from the Alexandria database", "before_relaxation": {"space_group": "Fddd", "origin_choice": 2, "cell": {"a": 4.96, "b": 8.593, "c": 22.802}, "sites": [["Rb", "8a", 0.125, 0.125, 0.125], ["C", "32h", 0.125, 0.2916, 0], ["C", "32h", 0.1249, 0.2917, 0.501]]}}, "notes_on_the_results": {"notes": ["Relaxed RbC₈: space group Fddd, 18 atoms in the primitive cell, 14.34 Å³ per atom, 2.34 g/cm³", "Neighbours: Rb has 12 C (8 at 3.33 and 4 at 3.34 Å). C1 has 3 C at 1.44 Å and 2 Rb at 3.33 Å. C2 has 3 C at 1.44 Å and 1 Rb at 3.34 Å.", "Formation energy: −0.021 eV per atom, from bcc Rb (space group Im-3m) and graphite (space group P6_3/mmc).", "Magnetism: no moments survive from a start with parallel spins.", "Band gap (BLYP): none, so it is a metal. The density of states at the Fermi level, averaged over about 0.1 eV, is 0.21 per eV per atom."]}, "run_times": {"this_calculation": ["The learned potential PET-MAD, first guess at the structure, which DFT may not use (18 atoms): 13 s on 4 vCPUs (AMD EPYC).", "BLYP single point, 4 runs (18 atoms): from 5 s (120 k-points, light settings) to 11 s (351 k-points) on 4 vCPUs (AMD EPYC), summing to 31 s.", "BLYP relaxation, 3 runs (18 atoms): from 8 s (243 k-points, 8 steps) to 27 s (351 k-points, 6 steps) on 16 vCPUs, summing to 55 s.", "BLYP single point with band energies (18 atoms, 225 k-points, bands at 176 k-points): 10 s on 16 vCPUs (AMD EPYC).", "Together these used 20 vCPU-minutes."]}}